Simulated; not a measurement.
{"material": "amorphous Ta₅₉Ba₂₃Si₁₈ oxide", "family": "optical oxide films and glasses", "design": {"base": "Ta", "second": "Si", "second_percent": 18, "third": "Ba", "third_percent": 23, "fourth": null, "fourth_percent": 0}, "nominal_atomic_percent": {"Ba": 7.5, "O": 67.37, "Si": 5.87, "Ta": 19.25}, "method": "The learned potential PET-MAD-S 1.6 cooled 6 melts of about 104 atoms (starting temperature 4000 to 4500 K) at 88 to 99 K/ps, with its pressure corrected to DFT's, to 45% of their starting temperature, and then to 300 K in a few ps. r²SCAN+rVV10 then relaxed each glass's atoms and volume at 0 K. Springs kept the hot anions from pairing. So fast a quench leaves more disorder than a real glass has, and the composition may really crystallise or unmix. VASP then calculated the cells in r²SCAN+rVV10 at one k-point, without spin. A cell counts as relaxed if no force is over 0.15 eV/Å. A learned potential proposes how the ions follow a strain or a field, and directions in which it slides are pinned. That can leave one cell's modulus a fifth too high. The moduli are Voigt's averages, an upper bound. Neighbours are counted within 1.32 times the cation's usual distance to its three nearest anions, and their means are over the cations. The mean bond length averages each kind of bond's median. The formation energy is from the elements' crystals and molecules, whose runs had their own cutoff and k-meshes, with no correction. The electrons' responses are plain r²SCAN's. The spectrum is of independent electrons on a finer mesh, with the empty bands raised by HSE06's shift. Tauc's line is fitted where α is 30,000 to 200,000 per cm, and no gap is given where it ends well below the cells' lowest transitions. The index is at 633 nm, from ε∞ in a finite field, with that spectrum's dispersion.", "check_against_measurements": {"summary": "Against measurements on dense films and bulk glasses of oxides and oxynitrides, this method's mean error, and its root-mean-square error in a change, were: density 1% low and 5% (45 cases); Young's modulus 18% low and 21% (29 cases); index 1% high and 3% (34 cases); dielectric constant κ 3% low and 37% (76 cases); Tauc gap 13% low and 23% (31 cases, and 1 with no value). Over amorphous materials of all sorts, they were 1% high and 2% for 50 bond lengths, and 1% high and 13% for 53 coordination numbers. No formation energy or thermal conductivity was compared.", "properties": {"density": {"bar": "met", "least_change_taken_as_resolved": "12%"}, "Young's modulus": {"bar": "missed, with an error in a change of 21% (23% among films), against a bar of 11% and 64% for predicting no change", "least_change_taken_as_resolved": "26%"}, "refractive index": {"bar": "missed, with an error in a change of 4.1% among films, against a bar of 3.5% and 19% for predicting no change", "least_change_taken_as_resolved": "7%"}, "dielectric constant κ": {"bar": "missed, with an error in a change of 37% (45% among films), against a bar of 15% and 90% for predicting no change", "least_change_taken_as_resolved": "57%"}, "Tauc gap": {"bar": "missed, with an error in a change of 23%, against a bar of 9% and 39% for predicting no change", "least_change_taken_as_resolved": "26%"}, "mean bond length": {"bar": "missed, with an error in a change of 2.7% among films, against a bar of 2% and 22% for predicting no change", "least_change_taken_as_resolved": "4%"}, "mean coordination number": {"bar": "missed, with an error in a change of 13% (15% among films), against a bar of 10% and 69% for predicting no change", "least_change_taken_as_resolved": "17%"}}}, "density_g_per_cm3": {"mean": 6.387, "standard_error": 0.05, "cells": 6}, "youngs_modulus_gpa": {"mean": 75.676, "standard_error": 2.568, "cells": 6}, "refractive_index": {"mean": 1.926, "standard_error": 0.004, "cells": 4}, "static_dielectric_constant": {"mean": 14.459, "standard_error": 0.379, "cells": 4}, "tauc_gap_ev": {"mean": 4.956, "standard_error": 0.043, "cells": 4}, "mean_coordination": {"mean": 5.921, "standard_error": 0.061, "cells": 6}, "mean_bond_length_angstrom": {"mean": 2.204, "standard_error": 0.011, "cells": 6}, "formation_energy_ev_per_atom": {"mean": -3.139, "standard_error": 0.006, "cells": 6}, "reuss_lower_bound_on_youngs_modulus_gpa": 68.274, "neighbours": {"Ba": {"O": {"number": 8.213, "median_distance_angstrom": 2.831}}, "O": {"Ba": {"number": 0.921, "median_distance_angstrom": 2.831}, "Si": {"number": 0.344, "median_distance_angstrom": 1.626}, "Ta": {"number": 1.604, "median_distance_angstrom": 1.967}}, "Si": {"O": {"number": 4.0, "median_distance_angstrom": 1.626}}, "Ta": {"O": {"number": 5.6, "median_distance_angstrom": 1.967}}}, "spectrum": {"note": "Near and below the gap it includes the defect states that so fast a quench leaves.", "photon_energy_ev": [4.0, 4.5, 5.0, 5.5, 6.0, 6.5, 7.0, 7.5, 8.0], "epsilon_2": [0.0, 0.007, 0.064, 0.628, 1.977, 3.335, 4.007, 3.904, 3.732]}, "notes_on_the_results": {"remarks": ["HSE06's highest filled and lowest empty levels at Γ, which may be a defect's, lie 5.07, 4.53, 4.61, 4.63 eV apart in the cells. It puts the six levels on each side of the gap 1.07 eV further apart, on average, than r²SCAN does.", "Tauc's line is fitted to the cells' mean r²SCAN spectrum of independent electrons, raised by that much, where α is 30,000 to 200,000 cm⁻¹. α first reaches 10,000 cm⁻¹ at 5.10 eV and 100,000 cm⁻¹ at 5.60 eV.", "The cells' own indices are 1.923, 1.915, 1.928, 1.936, and those cells' mean density is 6.405 g/cm³."]}, "run_times": ["melt and quench on the learned potential PET-MAD-S 1.6 (with VASP's single points, to correct its pressure), 6 runs (102 to 104 atoms): 9,008 to 10,919 s each on 4 vCPUs (AMD EPYC).", "r²SCAN+rVV10 relaxation in VASP, 6 runs (102 to 104 atoms): 922 to 2,841 s each on 16 vCPUs (AMD EPYC).", "r²SCAN response to a field in VASP, 4 runs (102 to 104 atoms): 1,954 to 3,166 s each on 16 vCPUs (AMD EPYC).", "r²SCAN+rVV10 force constants in VASP, 4 runs (102 to 104 atoms): 578 to 1,176 s each on 16 vCPUs (AMD EPYC, Intel Xeon).", "r²SCAN+rVV10 elastic constants in VASP, 6 runs (102 to 104 atoms): 1,061 to 2,107 s each on 16 vCPUs (AMD EPYC, Intel Xeon).", "HSE06 levels in VASP, 4 runs (102 to 104 atoms): 272 to 440 s each on 16 vCPUs (AMD EPYC).", "r²SCAN optical spectrum in VASP, 4 runs (102 to 104 atoms): 741 to 1,504 s each on 16 vCPUs (AMD EPYC)."]}